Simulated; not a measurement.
{"step": "cyclo[CH2CH2CHCHCH2CHCHCH]* → cyclo[CCH2CH2CHCHCHCH2CH]* + H*", "face": "Ir(100)", "about": "Part of a network of reactions for the thermal atomic layer deposition of Ir on itself. The slab was cut from the crystal at rev-vdW-DF2's lattice (a = 3.859 Å), and is 7.7 Å thick, with its lowest 60% of atoms held. In rev-vdW-DF2 its surface energy is 22% above that of the lowest face that was tried, (111). In rev-vdW-DF2's tests of this slab with Cl, CO and an adatom, a finer k-mesh than the energies' moved an energy of adsorption by up to 0.009 eV (0.5%), a wider cell (where the site was the same) by 0.02 eV (0.9%), and more held layers by 0.06 eV (3.3%), where the percentages are of those energies' mean size. This face is as it was cut. A real clean Ir(100) takes on a denser, nearly hexagonal top layer, which many adsorbates undo, and which wasn't calculated.", "method": "Plane-wave PAW DFT in our DFT code. rev-vdW-DF2 made the structures and vibrations, from starts that learned potentials proposed, and r²SCAN+rVV10, optB88-vdW and RPBE are single points on those structures. optB88-vdW is close kin to rev-vdW-DF2, so their agreement shows little, and RPBE has no dispersion, so it binds large fragments too weakly. A star marks what is adsorbed. Each fragment is alone in its cell on a clean face, where a film that grows is crowded and rough. Energies are electronic, with no zero-point energy unless they say so. The slab is Ir80, with its lowest 48 atoms held, in a cell of 1.19 nm² by 25 Å, with a dipole correction. Its k-mesh is 2×2 shifted for structures and 3×3 shifted for energies, which are extrapolated from a Gaussian smearing of 0.2 eV. Each energy had a search for lower electronic states. rev-vdW-DF2's also tested for a magnet, and the other methods have spin only where it found one. Wavenumbers are with the slab held still, so by the reduced mass the stretch of a bond to one of its atoms is too low, by up to about half where that atom is much the lighter. Reactants and products are each at their lowest found, and apart, from runs that aren't among those timed here. Atoms count as bonded within 1.22 times the sum of their covalent radii plus 0.1 Å, and hollows of different stacking aren't told apart.", "search": "The learned potential PET-MAD began 18 scans and 40 guesses with the bonds half made, and refined the lowest, which it also tried at 24 other places. Another learned potential climbed from 32 copies of the lowest tops. DFT tried 3 of the lowest paths, and a lower one may exist. Moves between sites and conformers are taken to be faster than the step. One calculator jumped between all these structures, which is the likely cause of any warning on its trajectory's energy.", "known_errors": ["Against 15 barriers of small molecules on Ru, Rh, Ir and NiAl, derived from measurements (three are those of functionals that match molecular beams, one of them RPBE), the mean absolute error was 0.41 eV (46% of the mean size) in rev-vdW-DF2, 0.50 (55%) in r²SCAN+rVV10, 0.35 (39%) in optB88-vdW and 0.16 (18%) in RPBE. On average rev-vdW-DF2 put the 7 from the gas 0.56 eV (77%) too low, the 5 splittings on the surface 0.29 eV (31%) too low and the 3 recombinations 0.28 eV (22%) too high. In rev-vdW-DF2, 29 differences between them of over 0.2 eV (0.87 on average) were 58% off, and 86% had the right sign. So rev-vdW-DF2 missed our pass mark (0.2 eV and 25%, with differences under 50% off and 85% right in sign). RPBE met it. Trends between faces are barely tested. No measured case had a halogen, a precursor or a large ligand, or was on Mo or a silicide.", "A random 162 steps were searched again on PET-MAD alone, about three times as hard and from another seed. In rev-vdW-DF2 its top was over 0.1 eV lower (about 14% of a typical barrier) in 24, and that much higher in 11. Only 10 of the lower ones were converged saddles that lead to the products, and those were at most 0.5 eV lower.", "As a test of the program alone, VASP made r²SCAN+rVV10 single points on the same structures for 1099 steps of smaller fragments without spin. Its barriers differed from our DFT code's by a mean 0.004 eV (0.6% of their mean size), and by at most 0.03."], "outcome": "The top is a saddle that was converged on DFT's forces, with a negative curvature along its mode. DFT relaxations from its two sides gave the structures before and after it. Those could stop at 0.05 eV/Å, so either may be a shelf and no true minimum.", "top_above_the_reactants_eV": {"rev-vdW-DF2": 0.56, "r²SCAN+rVV10": 0.53, "optB88-vdW": 0.7, "RPBE": 0.77, "range": "0.24 eV, 38% of their mean size (0.17 eV without RPBE)"}, "reaction_energy_eV": {"rev-vdW-DF2": -0.13, "r²SCAN+rVV10": -0.22, "optB88-vdW": -0.08, "RPBE": -0.07, "range": "0.15 eV, 120% of their mean size (0.14 eV without RPBE)", "signs": "agree"}, "rates": {"about": "By transition-state theory, at kT/h over the highest in free energy of the top and the two sides, with no tunnelling, diffusion or count of equivalent paths. Where two fragments meet, a constant is per site, and is to be multiplied by both coverages. The adsorbate's atoms vibrate harmonically on a rigid slab, with imaginary modes and those under 50 cm⁻¹ raised to that, which understates the entropy of what is loosely bound.", "°C": [200, 300, 400], "forward": {"rev-vdW-DF2_zero_point_change_to_the_top_eV": -0.22, "rev-vdW-DF2_prefactor_over_the_top_at_300_°C_per_s": "4.4e+12", "log10_rate_constant_per_s": {"rev-vdW-DF2": [8.9, 9.7, 10.2], "r²SCAN+rVV10": [9.2, 9.9, 10.4], "optB88-vdW": [7.5, 8.5, 9.2], "RPBE": [6.7, 7.8, 8.6], "range": [2.5, 2.1, 1.8], "range_without_RPBE": [1.7, 1.4, 1.2]}}, "backward": {"rev-vdW-DF2_zero_point_change_to_the_top_eV": -0.07, "rev-vdW-DF2_prefactor_over_the_top_at_300_°C_per_s": "3.7e+12", "log10_rate_constant_per_s": {"rev-vdW-DF2": [5.9, 7.1, 8.0], "r²SCAN+rVV10": [5.2, 6.6, 7.5], "optB88-vdW": [5.0, 6.4, 7.3], "RPBE": [4.3, 5.8, 6.8], "range": [1.6, 1.3, 1.2], "range_without_RPBE": [0.9, 0.7, 0.7]}}}, "in_rev-vdW-DF2": {"apart": {"cyclo[CH2CH2CHCHCH2CHCHCH]*": "C to 1 Ir (×5)", "cyclo[CCH2CH2CHCHCHCH2CH]*": "C to 1 Ir (×5)", "H*": "H to 2 Ir"}, "along_the_path": {"before": {"eV_against_the_top_on_the_structures_mesh": -0.37, "parting_C10–H11_Å": 1.11, "bonded": "C to 1 Ir (×5)"}, "top": {"eV_against_the_top_on_the_structures_mesh": 0.0, "parting_C10–H11_Å": 1.56, "bonded": "C to 1 Ir (×4); C to 2 Ir; H to 1 Ir"}, "after": {"eV_against_the_top_on_the_structures_mesh": -0.63, "parting_C10–H11_Å": 2.87, "bonded": "C to 1 Ir (×4); C to 2 Ir; H to 2 Ir"}}, "at_the_top": {"bonds_to_the_slab_Å": {"C1–Ir(s)": [2.22], "C3–Ir(s)": [2.16], "C8–Ir(s)": [2.12], "C10–Ir(s)": [2.11, 2.2], "H11–Ir(s)": [1.67], "C18–Ir(s)": [2.16]}, "own_bonds_Å": {"C1–C3": 1.5, "C3–C5": 1.55, "C5–C8": 1.53, "C8–C10": 1.46, "C10–C12": 1.51, "C12–C15": 1.53, "C1–C18": 1.5, "C15–C18": 1.54}, "bader_charge_e": -0.29, "bader_charges_e": {"C1": -0.1, "C3": -0.1, "C5": 0.06, "C8": -0.12, "C10": -0.21, "C12": 0.05, "C15": 0.05, "C18": -0.1}, "work_function_eV": {"clean": 5.81, "with_it": 4.61}, "d_band_centre_of_the_bonded_atoms_when_clean_eV": -2.02, "largest_move_of_a_slab_atom_Å": 0.18, "wavenumbers_cm-1": "818i 95 148 175 213 242 289 317 345 391 414 442 478 490 544 575 623 657 696 760 801 820 837 886 905 944 976 985 995 1016 1091 1123 1161 1189 1193 1207 1231 1266 1270 1297 1314 1325 1339 1374 1392 1433 1877 2662 2774 2885 2904 2906 2934 2939 2951 2959 2971", "structure_Å": "C1 0.00 0.00 2.03; H2 0.80 0.52 2.59; C3 0.16 -1.49 2.10; H4 1.13 -1.71 2.58; C5 -0.89 -2.44 2.74; H6 -1.10 -2.12 3.78; H7 -0.38 -3.42 2.82; C8 -2.19 -2.74 1.99; H9 -2.51 -3.80 2.09; C10 -3.26 -1.78 1.73; H11 -4.58 -2.61 1.72; C12 -3.55 -0.60 2.63; H13 -4.11 -0.98 3.51; H14 -4.26 0.08 2.11; C15 -2.37 0.25 3.12; H16 -1.85 -0.25 3.95; H17 -2.82 1.16 3.55; C18 -1.32 0.71 2.09; H19 -1.10 1.77 2.29; Ir(s) 0.70 0.70 0.05; Ir(s) 0.67 -2.00 0.06; Ir(s) -2.01 -1.94 0.04; Ir(s) -4.79 -2.03 0.17; Ir(s) -1.99 0.78 0.04"}}, "run_times": ["a search for a fragment's poses with the learned potential PET-MAD (99 atoms): 884 s on 16 vCPUs (AMD EPYC).", "a search for a step's saddles with the learned potential PET-MAD (99 atoms): 1,082 s on 16 vCPUs (Intel Xeon).", "rev-vdW-DF2 search for a saddle and its ends in our DFT code, with the learned potential PET-MAD choosing the steps, 2 runs (99 atoms): 704 to 1,076 s each on 16 vCPUs (AMD EPYC).", "rev-vdW-DF2 relaxation of a slab in our DFT code (80 atoms): 58 s on 16 vCPUs (Intel Xeon).", "rev-vdW-DF2 single point on a slab in our DFT code, with a search for lower electronic states, 3 runs (80 to 99 atoms): 29 to 641 s each on 16 vCPUs (AMD EPYC).", "r²SCAN+rVV10 single point on a slab in our DFT code, with a search for lower electronic states, 2 runs (80 to 99 atoms): 193 to 256 s each on 16 vCPUs (AMD EPYC).", "optB88-vdW single point on a slab in our DFT code, with a search for lower electronic states, 2 runs (80 to 99 atoms): 49 to 80 s each on 16 vCPUs (AMD EPYC).", "RPBE single point on a slab in our DFT code, with a search for lower electronic states, 2 runs (80 to 99 atoms): 56 to 95 s each on 16 vCPUs (AMD EPYC).", "searches for saddles and their ends with a learned potential, and not DFT (99 atoms): 35 s on one shared H100.", "rev-vdW-DF2 force constants of an adsorbate by finite differences in our DFT code, 4 runs (99 atoms): 539 to 1,258 s each on 16 vCPUs (AMD EPYC, Intel Xeon)."]}